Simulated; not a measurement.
{"film": "Ir", "face": "Ir(111)", "precursor": "Ir(EtCp)(CO)2", "co_reactants": ["CH3CH2I", "H2"], "abbreviations": {"EtCpH": "1-ethylcyclopentadiene, C7H10", "EtCp": "ethylcyclopentadienyl, C7H9"}, "about": "A calculated cycle of thermal atomic layer deposition (ALD), in growth on one face of the film itself, so it says nothing of nucleation on another material. Its values are calculated, and use a measurement only where they say so. The precursor and the process may never have been tried, and volatility wasn't calculated. * marks an adsorbed species, (g) a gas and (s) a solid. Formulas show which atoms are joined, and no multiple bonds.", "caveat": "In rev-vdW-DF2's tests of this slab with Cl, CO and an adatom, a finer k-mesh than the energies' moved an energy of adsorption by up to 0.02 eV (1.0%), a wider cell (where the site was the same) by 0.05 eV (2.3%), and more held layers by 0.06 eV (2.9%), where the percentages are of those energies' mean size.", "series": ["Thermal ALD on Ir(111) with CH3CH2I and then H2, in which the metal's precursor changes", "Thermal ALD on Ir(111) from Ir(EtCp)(CO)2, in which the co-reactant changes", "Thermal ALD from Ir(EtCp)(CO)2 and CH3CH2I and then H2, in which the film or its face changes"], "conditions": "Ir(EtCp)(CO)2 at 10 Pa for 2 s, then CH3CH2I at 100 Pa for 10 s, then H2 at 100 Pa for 10 s, each followed by 5 s in vacuum.", "method": {"slab": "The slab was cut from the crystal at rev-vdW-DF2's lattice (a = 3.859 Å), and is 11.1 Å thick, with its lowest 67% of atoms held.", "dft": "Plane-wave PAW DFT in our DFT code. Each adsorbed fragment and each step was calculated alone on a slab about 11 to 14 Å wide. Learned potentials proposed poses and paths, and rev-vdW-DF2 gave the structures and the adsorbates' harmonic vibrations. r²SCAN+rVV10, optB88-vdW and RPBE are single points on those. optB88-vdW is close kin to rev-vdW-DF2, so their agreement shows little. RPBE has no dispersion, and can leave a molecule unbound on those structures, which acts as a false barrier to its landing, so its kinetics means little for bulky precursors.", "network": "The steps were listed by rule: the loss of each ligand, the scissions of small fragments, chosen transfers of H and of ligands, and the ways to volatile products. A step outside that list may be faster. A metal complex or silane that any of our cycles doses is taken only in the pose in which it lands, even where a step makes it on the face. Some have a form that is lower by 0.2 to about 2 eV, so such a step can be far too slow. A larger ligand breaks down only by the one or two routes that a rough search with the learned potential PET-MAD found easiest, and takes H in one order. That choice matters: for one Ru precursor, adding other cycles' carbon fragments cut the growth 7 to 600 times, and the precursor's own deposition thousands of times.", "rates": "Harmonic transition-state theory, on the adsorbates' own modes less a saddle's lowest, with those under 50 cm⁻¹ raised to that, and ideal gases with their full entropy. There's no tunnelling, and equivalent paths count once. Diffusion and a molecule's landing in its adsorbed state are assumed to have no barrier. An atom joins or leaves a solid, with no barrier, as a bare adatom. On a flat face a lone one usually lies well above the solid, so the last ligand may leave more easily at a real step or island. A metal atom can also do so with one of the face's O, as at a kink, and in a further run with one halogen. Either can give etching, which may or may not be real. Where DFT's layers of a compound film's own elements, or of Al or Zn, gather into islands, atoms also pass straight between those and the solids, which can speed etching as well as growth, though a step's values are a lone adatom's. Other atoms first have to leave theirs.", "simulation": "Our own mean-field rate equations, with 15 sites a nm² and nothing fitted to measurements, ran from the clean face for up to 100 cycles. Residues can go on building up for thousands, so even a growth that isn't marked as still changing may later fall, or stop. By-products never return, one with a metal, Si or B but no C or H leaves no faster than its vapour pressure in that functional allows (where it isn't also a reactant, and the calculated solids and 100 Pa of O2 can make it up; RPBE's is often many powers of ten above the others', and can give false etching), and the face keeps its structure. In a cycle, residues stay on top and block the face, and a solid that their chemical potentials favour is only noted. The precursor was also run by itself, on the steps that all its cycles on this face share, and once more with its metal's carbides, nitrides, oxides and phosphides free to grow and one atomic layer of the film within reach. Any carbon of its own can also become graphite, with no barrier, in a third such run, and in no other. In those three its own O, and its N except on a nitride, are crowded as its other fragments are. No other solid has a surface of its own, so the model can miss the growth of an oxide that ends a real window. The cycles ended sooner only where they repeated exactly, or were very slow to integrate. Any others are marked as still changing if their deposit varied by over 5% plus 0.005 atoms a nm² in the last 30, unless they swing. A swing's mean can depend on the time steps. Bare foreign adatoms that are under 1e-20 a site name no solid, unless the face also holds islands of them, or bare carbon chains.", "crowding": "A fragment's binding weakens as in DFT's layers of it, or of one with the same two or more atoms other than H, and steeply beyond the densest, which a small cell can make too sharp for a large ligand. Any other, and NH3, is raised by the layer's spreading pressure times its van der Waals footprint, and if it's volatile by at most its binding. Any attraction in DFT's layers is left out, unless single atoms gather into islands. A gas with a calculated vapour pressure counts as volatile above 1e-4 Pa, a sharp switch that can itself start or stop the growth. Only this cycle's own layers lend their curves, so another cycle on this face may crowd the same fragment differently. A molecule that may lie on top of the layer takes almost no room, so one that evaporates slowly can pile up past a layer. A metal complex's saddle is raised as its reactants are, and any other by the mean of its two sides. There are no hydrogen bonds between unlike species, so NH3 and H2O are hindered too much. In 5678 of our rev-vdW-DF2 calculations of a fragment or a saddle in a layer of another, made after this rule was chosen, the mean rise was 0.52 eV, and 0.80 eV by this rule, whose mean error was 0.50 eV (77% of the rises' mean size). 40% of those layers were of O, CO, Cl or F, and 75% on pure metals. A full layer can jam, since a step's products need their whole size in it, which can give a false lack of growth. Growth can be very sensitive to those sizes: making one residue 7% smaller cut one cycle's a hundredfold, and giving fragments that differ only in H their own sizes, in place of one, moved some onsets by over 200 K, in several functionals alike. The model also assumes that H crowds only H, that bare metal atoms crowd only each other, that a co-reactant's own O, N, halogen, Si, B, Al or Zn species crowd only each other (but for O beside a halide or oxide precursor), and that all the rest crowd each other. In DFT's layers those groups do crowd each other. The assumption stands in for a real layer's defects and for reactions on top of it, so the groups' amounts can add up to more than a real face holds. One further run has a single group. Where a layer was calculated in two cells, and its lone fragment binds more strongly in the wider one than in the narrower, that gain counts as part of the crowding here, also for the fragments that take its curve, and so isn't in the printed steps."}, "checks_against_measurements": ["This model missed our pass mark against published processes (70% of each outcome right, and temperatures within 50 K, better than guessing their median and 75% in order). So did an earlier version, whose cases guided its changes. It ran at its own doses, on flat faces, and is fitted to no case, but wasn't built blind to any. Growth counted, self-limited or not, at any temperature that the paper tried, unless one foreign solid stayed favoured. The figures are rev-vdW-DF2's. Its new cases are too few for a pass. Of 6 processes that grew the metal, it grew it in 3, but all of those are just old cases with one more dose. In 6 that grew an oxide or a nitride, it grew no metal, but nothing else either. For 7 precursors, its temperatures of decomposition were a mean 219 K from the published ones (42% of the absolute temperature; +162 K with its sign), or 120 K (23%; +40 K) if their carbon can become graphite, against 85 K for guessing their median. Many of the published ones are only upper bounds, and one is disputed. On the old cases, which are no test of the changes, it grew the metal in 19 of the 24 that did (RPBE in 4, and rev-vdW-DF2 in 2 if every adsorbate crowds every other), and wrongly in 3 of the 11 that didn't. It was off by 78 K (16%; +58 K) in 18 lowest reported temperatures of growth, against 47 K for guessing, and by 267 K (50%; +255 K) in 8 of decomposition, or 126 K (24%; +37 K) with graphite, against 86 K. Temperatures outside 50 to 650 °C count as those ends, and without graphite 9 of the 15 precursors didn't decompose below 650 °C. Most of the processes that grew the metal burn the ligands of Ru, Rh or Ir, and none confirms the model's growth from a chloride, or of a silicide or an aluminide.", "Against the tabulated enthalpies of 26 whole reactions of 12 precursors (halides, carbonyls and RuO₄), for each molecule of precursor, the mean absolute error was 1.57 eV (47% of the mean size) in rev-vdW-DF2, 1.59 (47%) in r²SCAN+rVV10, 1.94 (57%) in optB88-vdW and 1.76 (52%) in RPBE. Every one was too far uphill in every method, so the methods' spread doesn't show this error. VASP repeated three of them in all but RPBE, and was a further 0.05 to 0.36 eV uphill (2% to 13% of the error). In rev-vdW-DF2, 93 differences between them of over 0.3 eV (5.1 on average) were 15% off, and 95% had the right sign. So rev-vdW-DF2 missed our pass mark (0.5 eV and 15%). For 3 that burn two precursors' ligands, the mean absolute error was 5.53 eV (8.9% of the mean size) in rev-vdW-DF2, 4.46 (7.1%) in r²SCAN+rVV10, 5.67 (9.1%) in optB88-vdW and 4.88 (7.8%) in RPBE. So rev-vdW-DF2 missed our pass mark (the same).", "Against 15 barriers of small molecules on Ru, Rh, Ir and NiAl, derived from measurements (three are those of functionals that match molecular beams, one of them RPBE), the mean absolute error was 0.41 eV (46% of the mean size) in rev-vdW-DF2, 0.50 (55%) in r²SCAN+rVV10, 0.35 (39%) in optB88-vdW and 0.16 (18%) in RPBE. On average rev-vdW-DF2 put the 7 from the gas 0.56 eV (77%) too low, the 5 splittings on the surface 0.29 eV (31%) too low and the 3 recombinations 0.28 eV (22%) too high. In rev-vdW-DF2, 29 differences between them of over 0.2 eV (0.87 on average) were 58% off, and 86% had the right sign. So rev-vdW-DF2 missed our pass mark (0.2 eV and 25%, with differences under 50% off and 85% right in sign). RPBE met it. Trends between faces are barely tested. No measured case had a halogen, a precursor or a large ligand, or was on Mo or a silicide.", "Against 9 binding energies of H, O and small molecules on Ru, Rh and Ir, derived from measurements, the mean absolute error was 0.33 eV (29% of the mean size) in rev-vdW-DF2, 0.49 (43%) in r²SCAN+rVV10, 0.33 (29%) in optB88-vdW and 0.29 (25%) in RPBE. In rev-vdW-DF2, all of them were too strong. RPBE's error is mostly that of NH₃ and two alkanes, which it binds too weakly or not at all. In rev-vdW-DF2, 7 differences between them of over 0.2 eV (0.61 on average) were 25% off, and 100% had the right sign. So rev-vdW-DF2 missed our pass mark (0.2 eV and 25%, with differences under 50% off and 85% right in sign). Trends between faces are barely tested. No measured case had a halogen, a precursor or a large ligand, or was on Mo or a compound."], "this_network": {"fragments": 81, "steps": {"with a saddle": 103, "with no saddle on their lowest proposed path": 1, "with an estimated top": 2, "dropped, since a fragment of theirs falls apart by itself": 4}, "layers": 12}, "how_steps_are_given": "Each functional's list is the reaction energy and the barrier (electronic, in eV), and log10 of the rate constant per second at 200, 300 and 400 °C. All are for the bare face, and count from reactants that lie apart, so crowding changes them. A rate is the constant times each reactant's coverage, and a landing's is for one site at its dose's pressure. The bonds and the prefactor are rev-vdW-DF2's, and the prefactor goes with the electronic barrier at 300 °C. The lists of fastest steps rank only scissions, chosen transfers and desorption, and not additions or most other reverse steps, which may be faster.", "cycle": {"simulation": "rev-vdW-DF2's at 325 °C", "outcome": "self-limited growth, with solid C favoured", "its last cycle's balance for each Ir atom, to two figures, without traces but with side reactions, which an endless supply of gas can make huge": "Ir(EtCp)(CO)2(g) → Ir(s) + 0.97 cyclo[C(CHCH3)CHCHCHCH](g) + 2 CO(g) + 0.25 H2(g) + 0.17 CH4(g)", "doubt": "For its gases to leave at 325 °C, the model's crowding has to weaken their binding: cyclo[C(CHCH3)CHCHCHCH]'s by at least 1.2 eV. On a real face they may stay, or react in another way.", "route": "One closed route along that cycle's net flows, for one unit of Ir. Others run beside it, so its net reaction needn't be the balance. On balance this route takes up no CH3CH2I and H2.", "net": {"reaction": "Ir(EtCp)(CO)2(g) → Ir(s) + 19/20 cyclo[C(CHCH3)CHCHCHCH](g) + 2 CO(g) + 7/20 CH4(g)", "electronic energy, and free energy at 200, 300 and 400 °C with each gas at 1 bar, in eV": {"rev-vdW-DF2": [1.96, 0.11, -0.24, -0.58], "r²SCAN+rVV10": [2.16, 0.3, -0.04, -0.38], "optB88-vdW": [1.87, 0.02, -0.32, -0.66], "RPBE": [1.84, -0.01, -0.36, -0.7]}, "agreement": "The functionals agree on the sign at 300 °C, where they differ by up to 0.32 eV, or 133% of its mean size.", "by_other_methods": {"about": "Enthalpy at 298 K, partly from measurement. The gases and the solid's free atoms are in each method, in Gaussians, with rev-vdW-DF2's vibrations. The atoms condense by their elements' measured enthalpies of sublimation (CRC Handbook, 2000), and a compound forms from its elements in rev-vdW-DF2. It has no spin–orbit coupling, whose lowering of a heavy atom would put deposition further downhill. No rate or simulation uses it. Against the tabulated enthalpies of 12 reductions of gaseous halides and oxides by H₂, the mean absolute error was 0.46 eV (20% of the mean size) in ωB97M-V, 0.55 (23%) in ωB97M(2) and 0.35 (15%) in CCSD(T). So ωB97M-V missed our pass mark (0.5 eV and 15%). On the 26 reactions by which the slabs' methods were checked, the mean absolute error was 0.72 eV (21% of the mean size) in ωB97M-V, 0.85 (25%) in ωB97M(2) and 0.32 (9.4%) in CCSD(T). On the 3 that burn ligands, the mean absolute error was 1.68 eV (2.7% of the mean size) in ωB97M-V, 1.68 (2.7%) in ωB97M(2) and 0.32 (2.1%) in CCSD(T) (on the 1 that gave a value). No scored case had Rh or Ir.", "enthalpy_at_25_°C_eV": {"CCSD(T)": 1.72, "ωB97M-V": 1.52, "ωB97M(2)": 2.37}}}, "doses": [{"dose": "Ir(EtCp)(CO)2", "sum": "Ir(EtCp)(CO)2(g) → Ir(s) + 19/20 cyclo[C(CHCH3)CHCHCHCH](g) + 1/20 CCHCHC(C)CHC* + 2 CO(g) + 5/8 H2(g)", "steps": [{"step": "Ir(EtCp)(CO)2(g) → Ir(EtCp)(CO)2*", "rev-vdW-DF2": [-3.63, 0.0, 3.6, 3.6, 3.6], "r²SCAN+rVV10": [-4.21, 0.0, 3.6, 3.6, 3.6], "optB88-vdW": [-3.58, 0.0, 3.6, 3.6, 3.6], "RPBE": [-1.08, 0.0, 3.6, 3.6, 3.6]}, {"step": "Ir(EtCp)(CO)2* → Ir(EtCp)(CO)* + CO*", "rev-vdW-DF2": [-0.57, 0.19, 10.5, 10.9, 11.3], "r²SCAN+rVV10": [-0.64, 0.17, 10.7, 11.2, 11.4], "optB88-vdW": [-0.61, 0.15, 11.0, 11.3, 11.6], "RPBE": [-1.18, 0.0, 13.0, 13.1, 13.1], "bonds_at_the_saddle": "Ir–C 2.38 Å", "log10_prefactor": 12.6}, {"step": "Ir(EtCp)(CO)* → Ir(EtCp)* + CO*", "rev-vdW-DF2": [-0.27, 0.07, 12.0, 12.1, 12.2], "r²SCAN+rVV10": [-0.31, 0.04, 12.3, 12.3, 12.4], "optB88-vdW": [-0.29, 0.05, 12.1, 12.2, 12.3], "RPBE": [-0.48, 0.05, 12.2, 12.3, 12.3], "bonds_at_the_saddle": "Ir–C 2.48 Å", "log10_prefactor": 12.7}, {"step": "Ir(EtCp)* → Ir(cyclo[C(CHCH3)CHCHCHCH])* + H*", "rev-vdW-DF2": [0.16, 0.78, 5.8, 7.0, 7.9], "r²SCAN+rVV10": [0.04, 0.83, 5.3, 6.6, 7.5], "optB88-vdW": [0.23, 0.81, 5.5, 6.8, 7.7], "RPBE": [0.61, 0.95, 4.0, 5.5, 6.6], "bonds_at_the_saddle": "C–H 1.87 Å", "log10_prefactor": 13.9}, {"step": "Ir(cyclo[C(CHCH3)CHCHCHCH])* → Ir* + cyclo[C(CHCH3)CHCHCHCH]*", "rev-vdW-DF2": [-0.03, 0.7, 2.7, 4.2], "r²SCAN+rVV10": [-0.05, 1.29, -0.6, 1.7, 3.3], "optB88-vdW": [0.04, 0.7, 2.7, 4.2], "RPBE": [0.49, -5.0, -2.0, 0.2], "bonds_at_the_saddle": "Ir–C 2.68 Å", "log10_prefactor": 13.0}, {"step": "cyclo[C(CHCH3)CHCHCHCH]* → cyclo[C(CHCH2)CHCHCHCH]* + H*", "times": "1/20", "rev-vdW-DF2": [-0.11, 0.69, 6.5, 7.6, 8.4], "r²SCAN+rVV10": [-0.17, 0.67, 6.8, 7.9, 8.6], "optB88-vdW": [-0.03, 0.81, 5.4, 6.7, 7.6], "RPBE": [0.09, 0.87, 4.6, 6.1, 7.1], "bonds_at_the_saddle": "C–H 1.48 Å", "log10_prefactor": 13.7}, {"step": "cyclo[C(CHCH2)CHCHCHCH]* → cyclo[C(CHCH)CHCHCHCH]* + H*", "times": "1/20", "rev-vdW-DF2": [0.07, 0.71, 6.8, 8.0, 8.8], "r²SCAN+rVV10": [-0.05, 0.63, 7.7, 8.7, 9.4], "optB88-vdW": [0.15, 0.82, 5.6, 7.0, 7.9], "RPBE": [0.12, 0.77, 6.1, 7.4, 8.3], "bonds_at_the_saddle": "C–H 1.47 Å", "log10_prefactor": 14.2}, {"step": "cyclo[C(CHCH3)CHCHCHCH]* → cyclo[C(CHCH3)CHCHCHCH](g)", "times": "19/20", "rev-vdW-DF2": [3.68, 3.68, -19.0, -12.3, -7.5], "r²SCAN+rVV10": [4.26, 4.26, -25.1, -17.3, -11.8], "optB88-vdW": [3.48, 3.48, -16.8, -10.5, -6.0], "RPBE": [1.67, 1.67, 2.4, 5.4, 7.5], "log10_prefactor": 20.1}, {"step": "cyclo[C(CHCH)CHCHCHCH]* → cyclo[C(CHC)CHCHCHCH]* + H*", "times": "1/20", "rev-vdW-DF2": [0.06, 0.56, 8.6, 9.4, 10.0], "r²SCAN+rVV10": [0.03, 0.53, 8.9, 9.7, 10.3], "optB88-vdW": [0.1, 0.62, 8.0, 8.9, 9.6], "RPBE": [0.09, 0.58, 8.3, 9.2, 9.8], "bonds_at_the_saddle": "C–H 1.54 Å", "log10_prefactor": 14.3}, {"step": "cyclo[C(CHC)CHCHCHCH]* → cyclo[C(CHC)CCHCHCH]* + H*", "times": "1/20", "rev-vdW-DF2": [0.53, 1.11, 2.8, 4.6, 5.9], "r²SCAN+rVV10": [0.48, 1.11, 2.7, 4.6, 5.9], "optB88-vdW": [0.61, 1.22, 1.5, 3.6, 5.0], "RPBE": [0.58, 1.19, 1.9, 3.9, 5.3], "bonds_at_the_saddle": "C–H 1.56 Å", "log10_prefactor": 14.3}, {"step": "cyclo[C(CHC)CCHCHCH]* → cyclo[C(CHC)CCCHCH]* + H*", "times": "1/20", "rev-vdW-DF2": [0.47, 1.09, 3.6, 5.5, 6.9], "r²SCAN+rVV10": [0.55, 1.16, 3.0, 5.0, 6.4], "optB88-vdW": [0.32, 1.01, 4.5, 6.3, 7.5], "RPBE": [0.08, 0.84, 6.3, 7.8, 8.8], "bonds_at_the_saddle": "C–H 1.49 Å", "log10_prefactor": 15.2}, {"step": "cyclo[C(CHC)CCCHCH]* → CCHCHC(C)CHC*", "times": "1/20", "note": "Its top is the highest of several saddles.", "rev-vdW-DF2": [-0.96, 0.18, 11.5, 11.8, 12.0], "r²SCAN+rVV10": [-1.16, 0.16, 11.7, 11.9, 12.1], "optB88-vdW": [-0.8, 0.26, 10.6, 11.0, 11.3], "RPBE": [-0.69, 0.26, 10.6, 11.0, 11.3], "bonds_at_the_saddle": "C–C 1.81 Å", "log10_prefactor": 13.3}, {"step": "CO* → CO(g)", "times": "2", "rev-vdW-DF2": [2.18, 2.18, -6.5, -2.7, 0.0], "r²SCAN+rVV10": [2.43, 2.43, -9.2, -4.8, -1.8], "optB88-vdW": [2.13, 2.13, -6.0, -2.3, 0.4], "RPBE": [1.8, 1.8, -2.5, 0.7, 2.9], "log10_prefactor": 16.5}, {"step": "2 H* → H2*", "times": "5/8", "rev-vdW-DF2": [0.96, 1.01, 4.0, 6.0, 7.3], "r²SCAN+rVV10": [1.18, 1.19, 2.2, 4.4, 6.0], "optB88-vdW": [0.88, 0.95, 4.7, 6.5, 7.8], "RPBE": [0.77, 0.93, 4.9, 6.7, 7.9], "bonds_at_the_saddle": "H–H 0.76 Å", "log10_prefactor": 14.9}, {"step": "H2* → H2(g)", "times": "5/8", "rev-vdW-DF2": [0.05, 0.05, 11.1, 11.0, 11.0], "r²SCAN+rVV10": [0.06, 0.06, 11.0, 10.9, 10.9], "optB88-vdW": [0.06, 0.06, 11.0, 10.9, 10.9], "RPBE": [-0.02, 0.0, 11.8, 11.6, 11.5], "log10_prefactor": 11.4}, {"step": "Ir* → Ir(s)", "reaction_energy_eV": {"rev-vdW-DF2": -1.83, "r²SCAN+rVV10": -1.93, "optB88-vdW": -1.73, "RPBE": -1.72}}]}, {"dose": "H2", "sum": "1/20 CCHCHC(C)CHC* + 5/8 H2(g) → 7/20 CH4(g)", "steps": [{"step": "CCHCHC(C)CHC* → CCHCHCCHC* + C*", "times": "1/20", "rev-vdW-DF2": [0.07, 1.46, -2.2, 0.4, 2.3], "r²SCAN+rVV10": [-0.01, 1.42, -1.8, 0.8, 2.6], "optB88-vdW": [0.04, 1.51, -2.7, 0.1, 2.0], "RPBE": [0.05, 1.61, -3.8, -0.9, 1.2], "bonds_at_the_saddle": "C–C 2.71 Å", "log10_prefactor": 13.3}, {"step": "CCHCHCCHC* → CHCCHCHC* + C*", "times": "1/20", "rev-vdW-DF2": [0.17, 1.29, -0.2, 2.1, 3.8], "r²SCAN+rVV10": [0.1, 1.31, -0.5, 1.9, 3.6], "optB88-vdW": [0.2, 1.27, -0.1, 2.2, 3.9], "RPBE": [0.21, 1.31, -0.4, 1.9, 3.6], "bonds_at_the_saddle": "C–C 2.23 Å", "log10_prefactor": 13.4}, {"step": "CHCCHCHC* → CCHCHC* + CH*", "times": "1/20", "note": "Its lowest proposed path had no saddle. Any further barrier is the height of a pose on that path over the lowest one.", "rev-vdW-DF2": [-0.46, 3.3, 4.9, 6.1], "r²SCAN+rVV10": [-0.66, 0.95, 3.2, 4.9, 6.1], "optB88-vdW": [-0.28, 0.99, 2.8, 4.5, 5.8], "RPBE": [-0.27, 0.98, 2.9, 4.6, 5.8], "log10_prefactor": 13.2}, {"step": "CCHCHC* → CHCHC* + C*", "times": "1/20", "rev-vdW-DF2": [0.53, 1.65, -3.9, -0.9, 1.2], "r²SCAN+rVV10": [0.42, 1.69, -4.3, -1.3, 0.9], "optB88-vdW": [0.54, 1.65, -4.0, -0.9, 1.2], "RPBE": [0.57, 1.69, -4.3, -1.2, 0.9], "bonds_at_the_saddle": "C–C 2.13 Å", "log10_prefactor": 13.6}, {"step": "CHCHC* → CHC* + CH*", "times": "1/20", "rev-vdW-DF2": [0.0, 1.27, 0.6, 2.9, 4.5], "r²SCAN+rVV10": [-0.08, 1.32, 0.2, 2.5, 4.1], "optB88-vdW": [0.05, 1.3, 0.4, 2.7, 4.3], "RPBE": [0.01, 1.29, 0.5, 2.8, 4.4], "bonds_at_the_saddle": "C–C 2.00 Å", "log10_prefactor": 14.1}, {"step": "H2(g) → H2*", "times": "5/8", "rev-vdW-DF2": [-0.05, 0.0, 5.8, 5.7, 5.7], "r²SCAN+rVV10": [-0.06, 0.0, 5.8, 5.7, 5.7], "optB88-vdW": [-0.06, 0.0, 5.8, 5.7, 5.7], "RPBE": [0.02, 0.02, 5.8, 5.7, 5.7]}, {"step": "H2* → 2 H*", "times": "5/8", "rev-vdW-DF2": [-0.96, 0.06, 10.7, 10.8, 10.9], "r²SCAN+rVV10": [-1.18, 0.0, 11.3, 11.3, 11.3], "optB88-vdW": [-0.88, 0.07, 10.6, 10.7, 10.8], "RPBE": [-0.77, 0.16, 9.6, 9.9, 10.1], "bonds_at_the_saddle": "H–H 0.76 Å", "log10_prefactor": 11.3}, {"step": "CHC* + H* → C2H2*", "times": "1/20", "rev-vdW-DF2": [-0.56, 0.78, 5.0, 6.4, 7.4], "r²SCAN+rVV10": [-0.46, 0.82, 4.5, 6.0, 7.1], "optB88-vdW": [-0.61, 0.83, 4.4, 5.9, 7.0], "RPBE": [-0.61, 0.81, 4.7, 6.1, 7.1], "bonds_at_the_saddle": "C–H 1.48 Å", "log10_prefactor": 13.2}, {"step": "C2H2* → 2 CH*", "times": "1/20", "rev-vdW-DF2": [-0.63, 0.63, 6.7, 7.7, 8.5], "r²SCAN+rVV10": [-0.71, 0.61, 6.9, 7.9, 8.7], "optB88-vdW": [-0.56, 0.67, 6.2, 7.4, 8.2], "RPBE": [-0.58, 0.66, 6.4, 7.5, 8.3], "bonds_at_the_saddle": "C–C 2.33 Å", "log10_prefactor": 13.3}, {"step": "C* + H* → CH*", "times": "3/20", "rev-vdW-DF2": [-0.47, 0.63, 6.5, 7.6, 8.4], "r²SCAN+rVV10": [-0.37, 0.68, 6.0, 7.2, 8.1], "optB88-vdW": [-0.5, 0.66, 6.2, 7.3, 8.2], "RPBE": [-0.54, 0.62, 6.6, 7.7, 8.5], "bonds_at_the_saddle": "C–H 1.53 Å", "log10_prefactor": 13.2}, {"step": "CH* + H* → CH2*", "times": "7/20", "rev-vdW-DF2": [0.74, 0.82, 3.5, 5.1, 6.3], "r²SCAN+rVV10": [0.85, 0.91, 2.5, 4.3, 5.6], "optB88-vdW": [0.67, 0.78, 3.9, 5.5, 6.5], "RPBE": [0.67, 0.77, 4.0, 5.5, 6.6], "bonds_at_the_saddle": "C–H 1.13 Å", "log10_prefactor": 12.3}, {"step": "CH2* + H* → CH3*", "times": "7/20", "rev-vdW-DF2": [0.09, 0.4, 8.4, 9.2, 9.7], "r²SCAN+rVV10": [0.17, 0.41, 8.4, 9.1, 9.7], "optB88-vdW": [0.0, 0.43, 8.1, 8.9, 9.5], "RPBE": [-0.06, 0.39, 8.6, 9.3, 9.8], "bonds_at_the_saddle": "C–H 1.51 Å", "log10_prefactor": 12.7}, {"step": "CH3* + H* → CH4*", "times": "7/20", "rev-vdW-DF2": [0.13, 0.71, 5.5, 6.8, 7.7], "r²SCAN+rVV10": [0.25, 0.75, 5.1, 6.5, 7.4], "optB88-vdW": [0.08, 0.77, 4.9, 6.3, 7.3], "RPBE": [-0.22, 0.69, 5.7, 7.0, 7.9], "bonds_at_the_saddle": "C–H 1.51 Å", "log10_prefactor": 13.0}, {"step": "CH4* → CH4(g)", "times": "7/20", "rev-vdW-DF2": [0.14, 0.14, 11.4, 11.5, 11.5], "r²SCAN+rVV10": [0.19, 0.19, 10.9, 11.0, 11.1], "optB88-vdW": [0.18, 0.18, 11.0, 11.1, 11.2], "RPBE": [-0.09, 0.0, 13.0, 13.1, 13.1], "log10_prefactor": 12.7}]}]}, "competing_reactions": {"fastest_steps_of_each_reactant_and_ligand": {"Ir(EtCp)(CO)2*": [{"step": "Ir(EtCp)(CO)2* → Ir(EtCp)(CO)* + CO*", "values": "as above"}, {"step": "Ir(EtCp)(CO)2* → Ir(CO)2* + (EtCp)*", "rev-vdW-DF2": [-0.22, 0.39, 9.1, 9.9, 10.4], "r²SCAN+rVV10": [-0.24, 0.41, 9.0, 9.7, 10.2], "optB88-vdW": [-0.21, 0.43, 8.7, 9.5, 10.0], "RPBE": [-0.48, 0.29, 10.2, 10.7, 11.1], "bonds_at_the_saddle": "Ir–C 2.39 Å", "log10_prefactor": 13.3}, {"step": "Ir(EtCp)(CO)2* → Ir(cyclo[C(CHCH3)CHCHCHCH])(CO)2* + H*", "rev-vdW-DF2": [-0.65, 0.57, 8.7, 9.5, 10.0], "r²SCAN+rVV10": [-0.85, 0.61, 8.2, 9.1, 9.7], "optB88-vdW": [-0.53, 0.59, 8.5, 9.3, 9.9], "RPBE": [-0.44, 0.62, 8.2, 9.0, 9.7], "bonds_at_the_saddle": "C–H 1.59 Å", "log10_prefactor": 14.5}, {"step": "Ir(EtCp)(CO)2* → Ir(EtCp)(CO)2(g)", "rev-vdW-DF2": [3.63, 3.63, -19.4, -12.6, -7.9], "r²SCAN+rVV10": [4.21, 4.21, -25.5, -17.7, -12.2], "optB88-vdW": [3.58, 3.58, -18.7, -12.1, -7.4], "RPBE": [1.08, 1.08, 7.8, 9.8, 11.2], "log10_prefactor": 19.4}], "CH3CH2I*": [{"step": "CH3CH2I* → C2H5* + I*", "note": "In DFT further bonds parted beyond its top.", "rev-vdW-DF2": [-1.28, 0.21, 11.5, 11.7, 11.9], "r²SCAN+rVV10": [-1.45, 0.22, 11.3, 11.6, 11.8], "optB88-vdW": [-1.26, 0.23, 11.2, 11.5, 11.7], "RPBE": [-1.07, 0.28, 10.7, 11.1, 11.3], "bonds_at_the_saddle": "C–I 2.57 Å", "log10_prefactor": 13.5}, {"step": "CH3CH2I* → CH2CH2I* + H*", "note": "In DFT further bonds parted beyond its top.", "rev-vdW-DF2": [-0.15, 0.22, 11.4, 11.6, 11.8], "r²SCAN+rVV10": [-0.26, 0.23, 11.3, 11.6, 11.8], "optB88-vdW": [-0.14, 0.24, 11.2, 11.5, 11.7], "RPBE": [0.1, 0.29, 10.6, 11.0, 11.3], "bonds_at_the_saddle": "C–H 1.19 Å", "log10_prefactor": 13.5}, {"step": "CH3CH2I* → CH3CH2I(g)", "rev-vdW-DF2": [4.3, 6.4, 7.8], "r²SCAN+rVV10": [1.42, 1.42, 1.7, 4.2, 5.9], "optB88-vdW": [1.13, 1.13, 4.8, 6.7, 8.1], "RPBE": [0.15, 0.15, 13.0, 13.1, 13.1], "log10_prefactor": 16.7}], "H2*": [{"step": "H2* → H2(g)", "values": "as above"}, {"step": "H2* → 2 H*", "values": "as above"}], "(EtCp)*": [{"step": "(EtCp)* → cyclo[C(CHCH3)CHCHCHCH]* + H*", "rev-vdW-DF2": [-0.56, 0.42, 9.7, 10.3, 10.8], "r²SCAN+rVV10": [-0.69, 0.35, 10.5, 10.9, 11.3], "optB88-vdW": [-0.5, 0.51, 8.7, 9.5, 10.0], "RPBE": [-0.36, 0.56, 8.2, 9.0, 9.7], "bonds_at_the_saddle": "C–H 1.39 Å", "log10_prefactor": 14.0}], "CO*": [{"step": "CO* → CO(g)", "values": "as above"}, {"step": "CO* → C* + O*", "rev-vdW-DF2": [1.25, 3.12, -20.5, -14.8, -10.8], "r²SCAN+rVV10": [1.18, 3.24, -21.8, -15.9, -11.8], "optB88-vdW": [1.36, 3.23, -21.7, -15.8, -11.7], "RPBE": [1.66, 3.49, -24.5, -18.1, -13.6], "bonds_at_the_saddle": "C–O 1.82 Å", "log10_prefactor": 12.6}]}, "the_precursor_alone": {"about": "One dose and purge of the precursor on the clean face at 400 °C, in rev-vdW-DF2's simulation.", "gases_given_off_less_taken_up_per_nm2": {"CO(g)": 47, "Ir(EtCp)(CO)2(g)": -23, "cyclo[C(CHCH3)CHCHCHCH](g)": 20, "H2(g)": 19, "C2H2(g)": 0.14}, "left_on_each_nm2": {"CCHCHCCHC*": 2.3, "CCHCHC(C)CHC*": 1.0}, "one_of_its_routes": "Ir(EtCp)(CO)2(g) → Ir(s) + cyclo[C(CHCH3)CHCHCHCH](g) + 2 CO(g) + 1/2 H2(g)", "steps": [{"step": "Ir(EtCp)(CO)2(g) → Ir(EtCp)(CO)2*", "values": "as above"}, {"step": "Ir(EtCp)(CO)2* → Ir(EtCp)(CO)* + CO*", "values": "as above"}, {"step": "Ir(EtCp)(CO)* → Ir(EtCp)* + CO*", "values": "as above"}, {"step": "Ir(EtCp)* → Ir(cyclo[C(CHCH3)CHCHCHCH])* + H*", "values": "as above"}, {"step": "Ir(cyclo[C(CHCH3)CHCHCHCH])* → Ir* + cyclo[C(CHCH3)CHCHCHCH]*", "values": "as above"}, {"step": "cyclo[C(CHCH3)CHCHCHCH]* → cyclo[C(CHCH3)CHCHCHCH](g)", "values": "as above"}, {"step": "CO* → CO(g)", "times": "2", "values": "as above"}, {"step": "2 H* → H2*", "times": "1/2", "values": "as above"}, {"step": "H2* → H2(g)", "times": "1/2", "values": "as above"}, {"step": "Ir* → Ir(s)", "values": "as above"}]}, "by_thermodynamics": {"about": "Each reactant's most favourable overall reaction by itself or with the film, whatever its rate, among the calculated solids and this network's gases, by rev-vdW-DF2's free energy at 300 °C.", "Ir(EtCp)(CO)2": {"reaction": "Ir(EtCp)(CO)2(g) → Ir(s) + 23/4 C(s) + CO2(g) + 9/4 CH4(g)", "electronic energy, and free energy at 200, 300 and 400 °C with each gas at 1 bar, in eV": {"rev-vdW-DF2": [-3.76, -4.97, -5.19, -5.4], "r²SCAN+rVV10": [-3.87, -5.07, -5.3, -5.51], "optB88-vdW": [-3.78, -4.99, -5.21, -5.42], "RPBE": [-2.79, -4.0, -4.22, -4.43]}, "agreement": "The functionals agree on the sign at 300 °C, where they differ by up to 1.08 eV, or 22% of its mean size."}, "CH3CH2I": {"reaction": "CH3CH2I(g) → C(s) + CH4(g) + HI(g)", "electronic energy, and free energy at 200, 300 and 400 °C with each gas at 1 bar, in eV": {"rev-vdW-DF2": [-0.24, -0.93, -1.03, -1.14], "r²SCAN+rVV10": [-0.23, -0.91, -1.02, -1.12], "optB88-vdW": [-0.24, -0.92, -1.03, -1.14], "RPBE": [-0.18, -0.86, -0.97, -1.08]}, "agreement": "The functionals agree on the sign at 300 °C, where they differ by up to 0.06 eV, or 6% of its mean size."}, "H2": "none"}, "decomposition_in_the_gas": {"method": "Single points in Gaussian bases in our DFT code, on PBE0-D3(BJ) structures, for the single steps that a search with the learned potential OrbMol-v2 found likeliest. Saddles have transition-state theory's rates, and bonds that break without one a ceiling, from rejoining at every collision. The rates are for 10 Pa of the vapour in 100 Pa of N2, and are forward ones alone, so less is lost where the products rejoin. Surfaces, chains and routes of several steps aren't counted, and can be far faster. Against 5 measured rates of silanes' and aluminium alkyls' eliminations at high pressure, the rates were off by a mean factor of 18.1 in ωB97M-V, 19.8 in PBE0-D3(BJ) and 86.0 in r²SCAN-D4. As free-energy barriers, in ωB97M-V, 8 differences between them of over 0.2 eV (0.68 on average) were 29% off, and 100% had the right sign. So ωB97M-V missed our pass mark (tenfold, with differences under 50% off and 85% right in sign). No transition metal's rate was checked, nor the slowing at low pressure. These rates aren't in the simulation.", "Ir(EtCp)(CO)2": {"fastest_at_400_°C": "Ir(EtCp)(CO)2 → Ir(EtCp)(CO) + CO", "doubts": ["Some of these results are doubtful; see the notes after them."], "log10 of a ceiling on the calculated channels' forward rate per second at 200, 300 and 400 °C": {"ωB97M-V": [-11.0, -5.8, -2.2], "PBE0-D3(BJ)": [-13.9, -8.2, -4.2], "r²SCAN-D4": [-14.0, -8.2, -4.2], "ωB97M(2)": [-13.7, -8.0, -4.0], "CCSD(T)": [-12.3, -6.9, -3.1]}, "notes_on_the_results": {"doubts": ["The fastest channel, Ir(EtCp)(CO)2 → Ir(EtCp)(CO) + CO, needs a change of spin, so its real rate may be lower by many powers of ten."]}}, "CH3CH2I": {"fastest_at_400_°C": "CH3CH2I → C2H5 + I", "log10 of a ceiling on the calculated channels' forward rate per second at 200, 300 and 400 °C": {"ωB97M-V": [-9.1, -5.1, -2.4], "PBE0-D3(BJ)": [-9.4, -5.3, -2.5], "r²SCAN-D4": [-8.0, -4.2, -1.5], "ωB97M(2)": [-10.2, -6.0, -3.1], "CCSD(T)": [-10.0, -5.8, -3.0]}}, "H2": {"fastest_at_400_°C": "H2 → 2 H", "log10 of a ceiling on the calculated channels' forward rate per second at 200, 300 and 400 °C": {"ωB97M-V": [-39.8, -31.6, -25.8], "PBE0-D3(BJ)": [-38.0, -30.1, -24.5], "r²SCAN-D4": [-39.4, -31.3, -25.6], "ωB97M(2)": [-39.8, -31.6, -25.8], "CCSD(T)": [-40.2, -31.9, -26.1]}}}}, "simulated_growth": {"about": "Simulated every 25 °C. Growth is the metal's atoms a nm² in the last cycle, and counts from 0.15. It's unlimited, as in chemical vapour deposition, if it's over 30 or if a dose of the precursor by itself still deposits over a quarter as much after 200 to 1,900 s of it, on the shared steps, which lack any traps or routes that this cycle's add. That deposit may then still be changing, by tenfold or more. What one reactant deposits otherwise is named at about that share, and etching is a net loss of the metal. Such rates assume an endless supply of gas. Self-limited growth needn't be saturated, since the cycle may clear the residues that stop a reactant by itself. A window is where growth is self-limited, the metal's share of the deposit is within 9 at.% of the film's, the precursor doesn't go on depositing with its residues, and no foreign solid is named. One is named only if it's favoured at the end of every dose (in unlimited growth, of the precursor's), among the elements and the incomplete set of compounds, nearly all binary, that were calculated. The face also has to hold over one atom a nm² of each of its foreign elements, even if only in whole ligands, so a solid may be favoured within a window too. Of several, the one that gains most for each of its atoms is named, though another may be more stable. Where the cycles swing, and no solid passes that test in all of them, one that passes it in over half of them is named. Wherever growth passed those tests as self-limited, up to five cycles were also run with the precursor's dose 100 times as long, and likewise with that of any co-reactant with Al or Zn. The precursor's part of a deposit is its metal, and that co-reactant's is all the rest. Unless that part was then under 4.5 atoms a nm², or under 7.5 times the usual growth, whole runs followed with the dose 10 and 100 times as long, and one that swings gives its mean. A rise from one length to the next is steep if each usual dose's length adds over 0.15 atoms a nm², and over a quarter of the usual growth. Growth doesn't count as self-limited where that part passes 45 atoms a nm² (80 for the precursor on a metal, with a co-reactant of Si or B, or with one of Al or Zn where the precursor alone deposits under 0.15) with or after a steep rise, even if it then levels off. Where the hundredfold dose gave under 45, but over 13.5 and over 22.5 times the usual growth, a dose 1,000 times as long was run too, which counts only if its own rise is steep. All those runs start from the clean face, which a longer dose can poison sooner, so a rise can be missed. The amounts are given up to 400 °C, and not for the further runs. All four functionals put every checked deposition from a halide, a carbonyl or RuO4 too far uphill, by about half of its enthalpy's mean size, so a lack of growth, or etching, may be false even where they agree.", "doubt": "At 575 °C in rev-vdW-DF2; 600 to 650 °C in r²SCAN+rVV10 the deposit rises in step with the precursor's dose, though the precursor alone deposits almost nothing. That run has only the shared steps, and may crowd the precursor's own O, N or Si differently, so either result may be false. As the precursor lands, a ligand already lets go of much of its hold on the metal, so its binding includes that, and its first barriers aren't those of the whole molecule. Whether a search finds such a form is partly chance, and can make similar precursors' binding differ by over 2 eV. The precursor's carbon has no sink in the model's main runs, so any that stays shuts the face, and limits the growth by assumption. A lack of deposition by the precursor alone, or a window's upper end, is therefore no sign that it's stable. In the other limit, if its carbon can also become graphite with no barrier, which may be too easy, the precursor alone first goes on depositing at 225 °C in rev-vdW-DF2. Only bare C atoms and chains become graphite, so any other fragments can jam the face, and delay that by over 100 K. Growth counts as self-limited at 325 and 375 to 525 °C in rev-vdW-DF2, though it's unlimited at a lower temperature. Only thresholds tell the two apart, so it may still rise in step with the dose. ", "rev-vdW-DF2": {"outcomes": {"50 to 75 °C": "no growth of Ir", "100 to 175 °C": "no growth of Ir, with solid C favoured", "200 to 250 °C": "self-limited growth, with solid C favoured", "275 °C": "unlimited growth, with solid C favoured", "300 °C": "no growth of Ir, with solid C favoured", "325 °C": "self-limited growth, with solid C favoured", "350 °C": "growth, with solid C favoured; the deposit rises steeply with a longer dose of Ir(EtCp)(CO)2, to several layers", "375 to 525 °C": "self-limited growth, with solid C favoured", "550 to 575 °C": "growth, with solid C favoured; the deposit rises steeply with a longer dose of Ir(EtCp)(CO)2, to several layers", "600 to 650 °C": "unlimited growth, with solid C favoured"}, "°C": [100, 150, 200, 250, 300, 350, 400], "Ir in a cycle": [0.017, 0.0095, 0.28, 2.9, 0, 6.1, 20], "Ir from the precursor alone, with no sink for its carbon": [0, 0.0062, 0.027, 0.28, 0.052, 0, 0], "Ir from the precursor alone, if its residues can form solids, and its carbon graphite, with no barrier": [0, 0.0062, 0.029, 0.74, 1.4, 2.1, 43], "atoms a nm² in a cycle with longer doses of Ir(EtCp)(CO)2": {"200 °C": {"times as long": [1, 10, 100], "Ir": [0.28, 1.3, 6.0]}, "225 °C": {"times as long": [1, 10, 100], "Ir": [1.1, 5.3, 20]}, "250 °C, where a longer dose's amounts are still changing": {"times as long": [1, 10, 100], "Ir": [2.9, 13, 28]}, "325 °C": {"times as long": [1, 10, 100], "Ir": [6.0, 16, 0]}, "350 °C": {"times as long": [1, 10, 100], "Ir": [6.1, 48, 18]}, "400 °C": {"times as long": [1, 10, 100], "Ir": [20, 63, 190]}}, "still_changing_in_the_last_cycle": "100 and 275 °C", "earlier_cycles_that_did_grow_where_the_last_doesn't,_if_ten_or_more": {"300 °C": 21}, "C left in broken ligands by its first dose": [13, 20, 20, 20, 20, 20, 21], "at_175_°C_where_the_cycles_give_no_growth": {"left_on_each_nm2": {"I*": 4.8, "CCHCHC(C)CHC*": 2.9}, "most_limiting_step": "cyclo[C(CHCH3)CHCHCHCH]* → cyclo[C(CHCH3)CHCHCHCH](g), in the dose and purge of Ir(EtCp)(CO)2. Its barrier on the bare face is 3.68 eV. Made ten times faster both ways, it raises the growth a few cycles later from 0.057 to 0.14, the most of 13 tried that pile up no residue. Over the last 20 of 200 more cycles the mean growth is 0.19 with that haste, and 0.057 without."}}, "r²SCAN+rVV10": {"outcomes": {"50 to 100 °C": "no growth of Ir", "125 to 275 °C": "no growth of Ir, with solid C favoured", "300 °C": "self-limited growth, with solid C favoured", "325 to 550 °C": "self-limited growth", "575 to 650 °C": "growth; the deposit rises steeply with a longer dose of Ir(EtCp)(CO)2, to several layers"}, "°C": [100, 150, 200, 250, 300, 350, 400], "Ir in a cycle": [0.0058, 0, 0, 0.093, 0.17, 4.9, 15], "Ir from the precursor alone, with no sink for its carbon": [0.0088, 0, 0, 0.018, 0.029, 0.014, 0], "Ir from the precursor alone, if its residues can form solids, and its carbon graphite, with no barrier": [0.0088, 0, 0, 0.03, 0.16, 8.4, 0.91], "atoms a nm² in a cycle with longer doses of Ir(EtCp)(CO)2": {"300 °C": {"times as long": [1, 10, 100], "Ir": [0.17, 0.54, 0.85]}}, "still_changing_in_the_last_cycle": "125 and 275 °C", "earlier_cycles_that_did_grow_where_the_last_doesn't,_if_ten_or_more": {"275 °C": 94}, "C left in broken ligands by its first dose": [13, 15, 20, 20, 20, 20, 21], "at_275_°C_where_the_cycles_give_no_growth": {"left_on_each_nm2": {"I*": 4.7, "CCHCHCCHC*": 3.5}, "most_limiting_step": "None was confirmed. Making Ir(cyclo[C(CHCH3)CHCHCHCH])* → Ir* + cyclo[C(CHCH3)CHCHCHCH]* ten times faster both ways raises the growth a few cycles later from 0.13 to 0.24, the most of 11 tried that pile up no residue, but that gain fades. Over the last 20 of 200 more cycles the mean growth is 0.093 with that haste, and 0.069 without. No other step was followed so long."}}, "optB88-vdW": {"outcomes": {"50 °C": "no growth of Ir", "75 °C": "no growth of Ir, with solid C favoured", "100 to 200 °C": "self-limited growth, with solid C favoured", "225 to 650 °C": "unlimited growth, with solid C favoured"}, "°C": [100, 150, 200, 250, 300, 350, 400], "Ir in a cycle": [0.17, 0.51, 3.0, 12, 21, 180, 240], "Ir from the precursor alone, with no sink for its carbon": [0.026, 0.037, 0.37, 3.9, 9.9, 0, 0], "Ir from the precursor alone, if its residues can form solids, and its carbon graphite, with no barrier": [0.026, 0.037, 0.37, 4.9, 18, 210, 350], "atoms a nm² in a cycle with longer doses of Ir(EtCp)(CO)2": {"200 °C": {"times as long": [1, 10, 100], "Ir": [3.0, 8.4, 59]}}, "still_changing_in_the_last_cycle": "50, 100 to 125 and 250 to 275 °C", "C left in broken ligands by its first dose": [11, 17, 19, 19, 19, 20, 21], "at_75_°C_where_the_cycles_give_no_growth": {"left_on_each_nm2": {"I*": 5.6, "CH3C*": 1.7, "cyclo[C(CHC)CHCHCHCH]*": 1.2, "CO*": 1.0}, "most_limiting_step": "None was confirmed. Making CO* → CO(g) ten times faster both ways raises the growth a few cycles later from 0.083 to 0.14, the most of 13 tried that pile up no residue, but that gain fades. Over the last 20 of 200 more cycles the mean growth is 0.11 with that haste, and 0.13 without. No other step was followed so long."}}, "RPBE": {"outcomes": {"50 to 100 °C": "no growth of Ir, with solid C favoured", "125 to 225 °C": "no growth of Ir", "250 to 275 °C": "no growth of Ir, with solid C favoured", "300 to 650 °C": "unlimited growth, with solid C favoured"}, "°C": [100, 150, 200, 250, 300, 350, 400], "Ir in a cycle": [0, 0, 0, 0, 0.15, 1.5, 3.6], "Ir from the precursor alone, with no sink for its carbon": [0, 0, 0, 0, 0.078, 1.1, 4.4], "Ir from the precursor alone, if its residues can form solids, and its carbon graphite, with no barrier": [0, 0, 0, 0, 0.078, 1.1, 6.2], "C left in broken ligands by its first dose": [0, 0.056, 0.37, 1.6, 5.1, 6.5, 1.2], "at_275_°C_where_the_cycles_give_no_growth": {"left_on_each_nm2": {"Ir(EtCp)*": 1.9, "I*": 0.97, "Ir(cyclo[C(CHCH3)CHCHCHCH])*": 0.38, "CCHCHCCHC*": 0.064}, "most_limiting_step": "Ir(cyclo[C(CHCH3)CHCHCHCH])* → Ir* + cyclo[C(CHCH3)CHCHCHCH]*, in the dose and purge of CH3CH2I. Made ten times faster both ways, it raises the growth a few cycles later from 0.028 to 0.19, the most of 25 tried that pile up no residue. Over the last 20 of 200 more cycles the mean growth is 0.18 with that haste, and 0.027 without. It makes a bare adatom, which real growth may not need."}}, "rev-vdW-DF2, if every adsorbate crowds every other": {"50 to 75 °C": "no growth of Ir", "100 to 175 °C": "unlimited growth, with solid C favoured", "200 °C": "no growth of Ir, with solid C favoured", "225 to 300 °C": "unlimited growth, with solid C favoured", "325 °C": "growth, with solid C favoured; the deposit rises steeply with a longer dose of Ir(EtCp)(CO)2, to several layers", "350 to 650 °C": "unlimited growth, with solid C favoured"}, "rev-vdW-DF2, if a metal atom can join or leave the film with one halogen, as at a kink": {"50 to 75 °C": "no growth of Ir", "100 to 175 °C": "no growth of Ir, with solid C favoured", "200 to 250 °C": "self-limited growth, with solid C favoured", "275 °C": "unlimited growth, with solid C favoured", "300 °C": "no growth of Ir, with solid C favoured", "325 °C": "self-limited growth, with solid C favoured", "350 °C": "growth, with solid C favoured; the deposit rises steeply with a longer dose of Ir(EtCp)(CO)2, to several layers", "375 to 525 °C": "self-limited growth, with solid C favoured", "550 to 575 °C": "growth, with solid C favoured; the deposit rises steeply with a longer dose of Ir(EtCp)(CO)2, to several layers", "600 to 650 °C": "unlimited growth, with solid C favoured"}}, "one_simulated_cycle": {"about": "Cycle 30 of rev-vdW-DF2's simulation at 325 °C, on each nm². Only the largest amounts are given.", "doses": [{"dose": "Ir(EtCp)(CO)2", "gases_given_off_less_taken_up": {"CO(g)": 12, "Ir(EtCp)(CO)2(g)": -6.0, "cyclo[C(CHCH3)CHCHCHCH](g)": 5.8, "H2(g)": 3.3}, "left_after_its_purge": {"CCHCHC*": 3.9, "I*": 3.9, "CCHCHC(C)CHC*": 0.16, "CCHCHCCHC*": 0.15}}, {"dose": "CH3CH2I", "gases_given_off_less_taken_up": {"CH3CH2I(g)": -0.094, "H2(g)": 0.074, "C2H4(g)": 0.073}, "left_after_its_purge": {"I*": 4.0, "CCHCHC*": 3.9, "CCHCHCCHC*": 0.22, "CCHCHC(C)CHC*": 0.13}}, {"dose": "H2", "gases_given_off_less_taken_up": {"H2(g)": -1.9, "CH4(g)": 1.0, "HI(g)": 0.094, "C2H4(g)": 0.024, "cyclo[C(CHCH3)CHCHCHCH](g)": 0.015}, "left_after_its_purge": {"CCHCHC*": 4.0, "I*": 3.9, "C*": 0.21}}]}, "simulated_window_up_to_400_°C": {"rev-vdW-DF2": "none", "r²SCAN+rVV10": "325 to 400 °C", "optB88-vdW": "none", "RPBE": "none", "agreement": "The functionals disagree on whether there is one.", "rev-vdW-DF2, if every adsorbate crowds every other": "none", "rev-vdW-DF2, if a metal atom can join or leave the film with one halogen, as at a kink": "none", "what the precursor's own deposition leaves of each window if its carbon can also become graphite with no barrier": {"r²SCAN+rVV10": "325 and 400 °C"}, "self-limited growth, without the window's other conditions": {"rev-vdW-DF2": "200 to 250, 325 and 375 to 400 °C", "r²SCAN+rVV10": "300 to 400 °C", "optB88-vdW": "100 to 200 °C", "RPBE": "none"}}}